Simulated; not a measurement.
{"formula": "Ti3TaMn2", "space_group": "P4/mmm", "property": "magnetocrystalline anisotropy and orbital moments", "method": {"name": "r²SCAN with spin–orbit coupling, in the projected form, by second variation, summed by tetrahedra", "program": "dft", "known_error": "On 20 ferromagnetic metals in our tests, given their measured structures and orders, it had the measured easy direction for 16 and the anisotropy constant within a factor of two for 10, but another order can reverse its sign. r²SCAN has no unique form for spins that can tilt. On 60 random magnets with small cells, in the DFT code but with smearing, older PAW data and coarser k-meshes, the spin–orbit part in its multicollinear form, which we trust less, differed from the projected form's by a median of 21%, and had the other sign for 6. In the projected form, second variation came within 10% of self-consistent runs for 56 of the 58 of those that had both."}, "notes": ["With so heavy an element, second variation can be a third off a self-consistent result.", "The anisotropy is for 0 K, and includes the dipolar energy. We haven't tested the orbital moments against measurements.", "An element's sites are numbered as they come in the structure.", "The remaining notes are on the crystal's structure and ground state.", "r²SCAN can give a metal moments that are too large, or that the real one lacks, and can choose the wrong order."], "caution": "The crystal's structure or ground state is in some doubt; see the notes after the results.", "structure": {"cell": {"a": 2.999, "c": 9.843}, "sites": [["Ti", "1a", 0, 0, 0], ["Ti", "2g", 0, 0, 0.2982], ["Ta", "1d", 0.5, 0.5, 0.5], ["Mn", "2h", 0.5, 0.5, 0.154]], "relaxed_in": "r²SCAN", "starting_structure": "a calculated one from the Alexandria database"}, "values": {"anisotropy_constant_MJ_per_m3": -0.67, "anisotropy_energy_meV_per_magnetic_atom": -0.19, "easy_plane_at_right_angles_to": "c", "direction_is_clear_of_the_k_point_error": true, "spin_magnetisation_T": 0.11, "orbital_moments_μB": {"spins along c": {"Ti1": -0.004, "Ti2": -0.011, "Ta": 0.005, "Mn": 0.01}, "spins along a": {"Ti1": -0.006, "Ti2": -0.017, "Ta": 0.002, "Mn": 0.015}}}, "ground_state": {"method": "r²SCAN", "program": "dft", "energy_above_hull_meV_per_atom": 50, "magnetic_order": "ferrimagnetic", "kind_of_order_is_decided_in_this_method": false}, "notes_on_the_results": {"notes": ["Spin–orbit coupling is added to the collinear state by second variation. In r²SCAN the spin moments within atomic spheres are Ti1 −0.56, Ti2 −0.38, Mn 1.33 μB. The magnetic atoms are taken to be those of Mn.", "The spins lie in the plane at right angles to c. Along c they cost 0.185 meV per magnetic atom more, so K = −0.67 MJ/m³, to within about 0.04 from the k-points and how they are summed.", "In meV per magnetic atom, the energy along a less that along c is made of −0.174 from spin–orbit coupling in second variation with smearing, −0.005 from removing the smearing and −0.006 from the dipolar fields between the atoms (without a sample's shape). Half the change in each element's spin–orbit energy is Ti +0.000, Ta −0.165, Mn −0.015. That splits what two elements cause together equally between them, and would add up to the first part if second order were exact.", "Orbital moments are means over a site's atoms, projected on orthogonalised (Löwdin) atomic orbitals, in second variation, and positive where parallel to the atom's spin.", "The anisotropy field 2|K|/M would be 15.5 T, but no field, magnetic hardness or energy product is given as a value where μ₀M is under 0.2 T.", "The dipolar part is summed over the spin density of the run without spin–orbit coupling. It leaves out each atom's field on itself, taking an atom to be all the points that lie nearest to it. With touching spheres as the atoms, it would be −0.005 meV per magnetic atom, in place of −0.006.", "In its projected form, r²SCAN sees the spin density only along the direction that is being tested, so a tilt of the spins away from that direction has no exchange field.", "The finest k-mesh has 3,888 points. The directions' energies are summed on it by tetrahedra, which have no smearing but converge more slowly with the k-mesh. The density, the spin and orbital moments and the elements' shares have a Gaussian smearing of 0.1 eV. The PAW data and the cutoff, of 528 eV, are the defaults of the DFT code.", "The remaining notes are on the crystal's structure and ground state.", "The magnetic order is undecided, since the lowest states are too close to rank with confidence."]}, "run_times": {"this_property": ["r²SCAN single point (6 atoms, 486 k-points, spin-polarised): 14 s on 4 vCPUs (Intel Xeon).", "NumPy and SciPy, dipolar sum over the spin density: 2 s on 4 vCPUs (Intel Xeon).", "r²SCAN single point with force-theorem magnetic anisotropy, continued from the converged state (6 atoms, 486 k-points, 3,888-point k-mesh for the non-self-consistent bands, spin-polarised): 1.8 min on 4 vCPUs (Intel Xeon).", "Together these used 8.1 vCPU-minutes."]}}